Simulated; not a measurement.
{"formula": "RbTaTe3", "space_group": "P6_3/mmc", "property": "relaxed structure and formation energy", "method": {"name": "r²SCAN+rVV10", "program": "dft"}, "notes": ["A learned potential took the relaxation's first steps, and DFT finished it. No distortion of lower symmetry was looked for, except any that an order of spins or orbitals brings, so the crystal may be unstable against one.", "The values with spin–orbit coupling rest on a further run, with no atom moved. All the others leave it out.", "The hull is built from a list of measured and predicted phases of these elements, in the same method. Most of those were relaxed by a learned potential and then loosely by DFT, which in a few left the potential's cell as it was.", "In our tests the cohesive energies of 22 transition metals missed by 0.4 eV per atom on average, and a compound carries its elements' errors in proportion.", "The formation energy is relative to bcc Rb, bcc Ta and trigonal Te."], "caution": "Some of these results are doubtful; see the notes after them.", "values": {"formation_energy_eV_per_atom": -0.684, "energy_above_hull_meV_per_atom": 17, "cohesive_energy_eV_per_atom": 4.02, "band_gap_eV": 0.0, "states_at_fermi_level_per_eV_per_atom": 0.39, "unenhanced_sommerfeld_coefficient_mJ_per_K2_per_mol_of_atoms": 0.91, "density_g_per_cm3": 6.32, "volume_Å3_per_atom": 34.13, "magnetic_order": "none", "formation_energy_with_spin_orbit_eV_per_atom": -0.692, "band_gap_with_spin_orbit_eV": 0.0, "states_at_fermi_level_with_spin_orbit_per_eV_per_atom": 0.45, "dimensions_of_bonding": 3, "is_polar": false, "nearest_neighbours_Å": {"Ta–Te": 2.79, "Rb–Te": 3.88}, "neighbours": {"Rb": "12 Te (6 at 3.88 and 6 at 3.96 Å) [RbTe₁₂ anticuboctahedron]", "Ta": "6 Te at 2.79 Å and 2 Ta at 3.14 Å [TaTe₆ octahedron]", "Te": "2 Ta at 2.79 Å (69° apart) and 4 Rb (2 at 3.88 and 2 at 3.96 Å)"}, "lowest_mixture_of_other_formulas": [{"formula": "Rb3TaTe4", "space_group": "Pnma", "share_of_atoms": 0.533, "formation_energy_eV_per_atom": -0.977, "structure_is_by_analogy": true}, {"formula": "TaTe2", "space_group": "C2/m", "share_of_atoms": 0.3, "formation_energy_eV_per_atom": -0.428, "structure_is_from": "the Materials Project"}, {"formula": "TaTe4", "space_group": "P4/ncc", "share_of_atoms": 0.167, "formation_energy_eV_per_atom": -0.297, "structure_is_from": "the Materials Project"}], "energy_above_that_mixture_meV_per_atom": 15}, "structure": {"cell": {"a": 7.917, "c": 6.288}, "sites": [["Rb", "2c", "1/3", "2/3", 0.25], ["Ta", "2a", 0, 0, 0], ["Te", "6h", 0.832, 0.664, 0.25]], "relaxed_in": "r²SCAN+rVV10", "before_relaxation": {"source": "a calculated one, made by putting other elements into a structure from the Materials Project or the Crystallography Open Database and relaxing it with the learned potential PET-OMat", "space_group": "P6_3mc", "cell": {"a": 8.206, "c": 6.356}, "sites": [["Rb", "2b", "1/3", "2/3", 0], ["Ta", "2a", 0, 0, 0.2073], ["Te", "6c", 0.1632, 0.8368, 0.4872]]}}, "notes_on_the_results": {"notes": ["The states at the Fermi level are averaged over about 0.1 eV. Its bands overlap so little that this average may be what gives it most of them, so they and the Sommerfeld coefficient are only rough.", "The crystal's relaxation began in space group P6_3mc with 10 atoms in the primitive cell, and ended within 0.03 Å of the higher symmetry of space group P6_3/mmc.", "Through its 6 Te, Ta shares faces with 2 Ta. That count leaves out Rb.", "The crystal lies 17 meV per atom above another structure of this formula, one from our own calculations in space group C222_1. That structure has a formation energy of −0.701 eV per atom and 34.4 Å³ per atom, and is listed with 10 atoms in its primitive cell. On its own mesh of k-points, that structure's gap is zero in r²SCAN+rVV10.", "No lower state came from starting with parallel spins.", "Any gap is under 0.05 eV, as the valence and conduction bands touch or nearly do."], "on_the_method": {"known_error": "On compounds with a large volume per atom in our tests, it missed measured formation enthalpies by 0.06 eV per atom and volumes by 1.7% on average. Its competing phases and elements may have used any of our builds. Put on one zero, their energies agreed within 0.13 meV per atom in nine of ten, but about one magnetic run in fifty ended in another state."}}, "run_times": {"relaxation_and_ground_state": ["r²SCAN+rVV10 single point, 4 runs (10 atoms): from 21 s (150 k-points, light settings) to 46 s (150 k-points, spin-polarised, light settings) on 4 vCPUs (Intel Xeon), summing to 2.3 min.", "r²SCAN+rVV10 relaxation, 3 runs (10 atoms): from 14 s (80 k-points, 7 steps) to 20 s (392 k-points, 2 steps) on 16 vCPUs (Intel Xeon), summing to 49 s.", "r²SCAN+rVV10 single point with band energies (10 atoms, 175 k-points, bands at 94 k-points): 30 s on 16 vCPUs (Intel Xeon).", "r²SCAN+rVV10 single point with density of states (10 atoms, 80 k-points, 640-point k-mesh for the density of states): 20 s on 16 vCPUs (Intel Xeon).", "r²SCAN+rVV10+SOC single point with density of states (10 atoms, 80 k-points, 640-point k-mesh for the density of states): 40 s on 16 vCPUs (Intel Xeon).", "Together these used 46 vCPU-minutes."]}}